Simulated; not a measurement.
{"formula": "Hg3Te2Br2", "space_group": "I2_13", "property": "lattice thermal conductivity", "of": {"temperature_K": 600}, "method": {"name": "the phonons' Boltzmann equation with three-phonon, four-phonon and isotope scattering, and wave-like tunnelling between branches, on forces from r²SCAN+rVV10", "program": "The DFT code, phono3py 4.13 and FourPhonon 1.3, with our own scripts for the force constants", "known_error": "In our tests near 300 K, some in PBEsol, crystals that were too anharmonic for this method or had imaginary modes came out at 0.3 to 4 times the measured value."}, "notes": ["Wavevectors q are in the reciprocal axes of the conventional cell.", "The values leave out spin–orbit coupling.", "The remaining notes are on the crystal's structure and ground state.", "The gap in r²SCAN+rVV10 is typically 20 to 30% too narrow, by our tests."], "caution": "Some of these results are doubtful; see the notes after them.", "values": {"conductivity_W_per_m_K": null}, "structure": {"cell": {"a": 9.574}, "sites": [["Hg", "12b", 0.3084, 0, 0.25], ["Te", "8a", 0.2794, 0.2794, 0.2794], ["Br", "8a", 0.0199, 0.0199, 0.0199]], "relaxed_in": "r²SCAN+rVV10", "starting_structure": "a measured one from the Crystallography Open Database"}, "ground_state": {"method": "r²SCAN+rVV10", "program": "dft", "energy_above_hull_meV_per_atom": 0, "magnetic_order": "none"}, "notes_on_the_results": {"notes": ["The conductivity isn't settled, since in displacements as large as thermal motion's at 600 K the cubic forces are 31.7% of the harmonic ones, and we trust force constants of the lattice at rest only up to 30%. The fitted force constants give no imaginary phonon.", "Its phonons' widths are on average 42.8% of their frequencies, counting none as over 100%, where we trust this perturbation theory only up to 8%. Without four-phonon scattering, whose calculated rates are unsure once they are so high, the mean width would be 16.2%. The solution itself came to 0.17 W/(m K), as a mean over directions. That and the figures below may be far off, and count as no values. In our tests, crystals that were too anharmonic mostly came out at 0.4 to 0.9 times their measured conductivities, but CuI at 4 times. The force constants were fitted to the forces in 86 randomly displaced supercells, with Born charges found by perturbation theory with r²SCAN.", "The heat capacity is 1.32 MJ/(m³ K). In displacements as large as classical thermal motion's, the cubic forces are 32% of the harmonic ones. The strongest bonds set that figure, which says little of a loosely held atom. Over all the modes, most of which carry little heat, the phonons' widths are on average 42.8% of their frequencies, and would be 16.2% without four-phonon scattering. Four-phonon collisions make 61% of the scattering of those that carry the heat.", "Half of the heat is carried by phonons below 11 cm⁻¹, and nine tenths below 54, in a spectrum that reaches 183 and whose widest gap runs from 135 to 171. Half is carried by free paths of over 2.1 nm, in modes that hold 0.39% of the heat capacity. Half is carried by phonons that are faster than 0.85 km/s, and half by those that live longer than 2.0 ps. These medians follow whichever modes still carry the heat, so more scattering can raise them.", "By frequency, in steps of 10 cm⁻¹ from zero, the shares of the heat are 48, 23, 10, 5, 2, 2, 2, 2 and 2%, with 3% above 90. By branch, counted from the lowest at each wavevector, the first 6 carry 24, 39, 6, 3, 4 and 5%, and the other 36 together 20%.", "These are the 8 modes with the largest shares of the heat on this mesh of 729 wavevectors, each with its number of equivalent wavevectors, its frequency, speed and lifetime, and their joint share: branch 2 at q = (1/9, 1/9, 0), ×12, 6 cm⁻¹, 1.1 km/s, 21 ps, 23.1%; branch 1 at q = (1/9, 1/9, 0), ×12, 4 cm⁻¹, 0.69 km/s, 19 ps, 8.2%; branch 1 at q = (2/9, 1/9, 1/9), ×24, 8 cm⁻¹, 0.85 km/s, 5.2 ps, 5.3%; branch 2 at q = (2/9, 1/9, 1/9), ×24, 9 cm⁻¹, 0.89 km/s, 4.4 ps, 4.8%; branch 2 at q = (2/9, 0, 0), ×6, 8 cm⁻¹, 1.0 km/s, 9.9 ps, 4.0%; branch 3 at q = (1/9, 1/9, 0), ×12, 11 cm⁻¹, 1.9 km/s, 1.2 ps, 3.7%; branch 5 at q = (2/9, 1/9, 1/9), ×24, 19 cm⁻¹, 1.7 km/s, 0.48 ps, 1.9%; branch 1 at q = (1/3, 2/9, 1/9), ×24, 11 cm⁻¹, 0.79 km/s, 2.0 ps, 1.5%. The modes nearest Γ also stand for the longer waves that the mesh misses, so their shares, and those of the lowest frequencies, depend on the mesh. The four-phonon rates are sampled at random, so the lifetime and share of a mode that is scattered mostly that way can be far off.", "It would be 36% higher without four-phonon scattering, the same with one isotope of each element, and the same by relaxation times, which treat every collision as resisting the flow. Tunnelling between modes gives 83% of it, or 0.15 W/(m K), which is left out of the shares of the heat above. Our own correction for the longest sound waves, which phono3py's mesh samples poorly, gives 3% of the conductivity. In grains of 100 nm, whose walls scatter every phonon, it is 0.17 W/(m K), or 100% as much. That includes 0.15 W/(m K) of tunnelling, which was calculated again with the walls' scattering added to the modes' widths. Of the heat in those grains, tunnelling aside, half is carried below 11 cm⁻¹ and nine tenths below 57, and the lowest three branches carry 66%. Tunnelling isn't calculated again for the mean values without four-phonon scattering and with one isotope of each element, but is held at 0.15 W/(m K).", "By the fitted force constants, the lowest optical mode at Γ is 15 cm⁻¹, with 95% of its kinetic energy on Hg; and the lowest mode of the waves that double the cell, at N, is 13 cm⁻¹, moving the atoms mostly across the wavevector, with 74% of its kinetic energy on Hg, 16% on Te and 10% on Br. Under 40 cm⁻¹ the fit can be off by tens of cm⁻¹, and can hide a weak instability. A mode can be low because its atoms are heavy, so these shares needn't show which atom is held most loosely.", "At 600 K its phonons are strongly damped. Heat then also shifts their frequencies, which is left out, and can change the value by a third or more.", "A separate calculation of its harmonic spectrum, by frozen waves, found no imaginary mode at its own wavevectors."]}, "run_times": {"this_property": ["Drawing of randomly displaced supercells: 1 s on 4 vCPUs (AMD EPYC).", "r²SCAN+rVV10 single point, 90 runs: from 8 s (42 atoms, 4 k-points) to 57 s (70 atoms, 12 k-points) on 16 vCPUs (AMD EPYC), summing to 27 min.", "r²SCAN DFPT permittivity and Born charges with their ground state (14 atoms, 32 k-points, further k-points of its own for the field's response): 1.9 min on 4 vCPUs (Intel Xeon Platinum 8488C).", "phono3py and FourPhonon, phonon Boltzmann transport with three-phonon scattering and randomly sampled four-phonon processes, after a fit of force constants to given forces (14 atoms, 729 three-phonon q-points): 4.3 min on 16 vCPUs (AMD EPYC).", "Together these used 8.5 vCPU-hours."]}}